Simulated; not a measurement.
{"formula": "CsTl2SF", "space_group": "P2_1/m", "property": "electric field gradients and quadrupole couplings", "method": {"name": "r²SCAN+rVV10", "program": "dft", "known_error": "In our tests on 74 crystals, 83 quadrupole couplings of various elements lay typically 10% from the measured ones, and within 25% four times in five, though small ones can be far off."}, "notes": ["The gradients are for atoms at rest. Vzz is the tensor's principal value of largest size. A coupling is the size of eQVzz/h, for the isotope's tabulated quadrupole moment Q (Stone, IAEA, INDC(NDS)-0833, 2021). A site's number counts its element's sites in the structure's order.", "Spin–orbit coupling is left out, which can move the gradients at and beside Tl. In our tests it moved some heavy elements' by next to nothing, and Bi's in Bi₂Se₃ by over half.", "We haven't compared a gradient at Tl1 and Tl2 with measurement, so the known error doesn't cover it.", "The remaining notes are on the crystal's structure and ground state.", "Without spin–orbit coupling, the gap in r²SCAN+rVV10 of a halide of Tl or Pb is typically about 10% too narrow.", "With spin–orbit coupling a gap in r²SCAN+rVV10 is usually too narrow, so it needn't be nearer the real one than the gap without."], "caution": "The crystal's structure or ground state is in some doubt; see the notes after the results.", "values": {"sites": {"Cs": {"Vzz_1e21_V_per_m2": -2.69, "asymmetry": 0.12, "isotope": "133Cs", "quadrupole_coupling_size_MHz": 0.223, "highest_NQR_line_MHz": 0.048}, "Tl1": {"Vzz_1e21_V_per_m2": -11.5, "asymmetry": 0.28}, "Tl2": {"Vzz_1e21_V_per_m2": -12.4, "asymmetry": 0.09}, "S": {"Vzz_1e21_V_per_m2": -2.94, "asymmetry": 0.6, "Vzz_axis": "towards a neighbouring Tl", "isotope": "33S", "quadrupole_coupling_size_MHz": 4.93, "highest_NQR_line_MHz": 2.61}, "F": {"Vzz_1e21_V_per_m2": 4.29, "asymmetry": 0.08}}}, "structure": {"cell": {"a": 8.064, "b": 4.101, "c": 9.296, "beta": 101.24}, "sites": [["Cs", "2e", 0.0383, 0.25, 0.3069], ["Tl", "2e", 0.5446, 0.25, 0.3481], ["Tl", "2e", 0.6942, 0.25, 0.9545], ["S", "2e", 0.3361, 0.25, 0.8357], ["F", "2e", 0.8091, 0.25, 0.5044]], "relaxed_in": "r²SCAN+rVV10", "starting_structure": "a calculated one from the Alexandria database"}, "ground_state": {"method": "r²SCAN+rVV10", "program": "dft", "energy_above_hull_meV_per_atom": 58, "magnetic_order": "none"}, "notes_on_the_results": {"notes": ["By Löwdin's projections, S's p orbital along the axis of Vzz holds 1.59 electrons, and the two across it 1.51 each on average. These counts move charge from anions to cations, so they compare only between sites with like neighbours, and to about 0.03 electron. In our tests an imbalance of under 0.2 electron followed the gradient poorly.", "The remaining notes are on the crystal's structure and ground state.", "The crystal's strongest bonds, judged by their lengths, formed layers before its relaxation, and now form a three-dimensional network."]}, "run_times": {"this_property": ["r²SCAN+rVV10 single point with electric field gradients (10 atoms, 120 k-points): 24 s on 4 vCPUs (Intel Xeon).", "r²SCAN+rVV10 single point (10 atoms, 120 k-points): 27 s on 4 vCPUs (Intel Xeon).", "Together these used 3.4 vCPU-minutes."]}}